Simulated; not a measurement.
{"formula": "La4RuN", "space_group": "C2/m", "property": "magnetic ground state among collinear orders", "method": {"name": "r²SCAN+rVV10", "program": "dft", "known_error": "On metals with no moment on V to Ni or in an f shell in our tests, it told rightly whether a magnet has a net moment or is an antiferromagnet in 4 of 7, gave moments to 7 of 18 that have no magnetic order, and made weak magnets' moments several times too large. Its competing phases and elements may have used any of our builds. Put on one zero, their energies agreed within 0.13 meV per atom in nine of ten, but about one magnetic run in fifty ended in another state."}, "notes": ["The moments are spins alone, and a site's is that within a sphere whose radius is about 0.4 of its atom's shortest bond.", "A label such as La1 counts that element's sites, in the structure's order."], "caution": "Some of these results are doubtful; see the notes after them.", "structure": {"cell": {"a": 13.204, "b": 4.027, "c": 6.757, "beta": 103.55}, "sites": [["La", "4i", 0.1089, 0, 0.3903], ["La", "4i", 0.3851, 0, 0.1544], ["Ru", "2a", 0, 0, 0], ["N", "2d", 0, 0.5, 0.5]], "relaxed_in": "r²SCAN+rVV10", "starting_structure": "a calculated one from the Alexandria database"}, "values": {"magnetic_order": "ferromagnetic", "kind_of_order_is_decided_in_this_method": false, "net_moment_μB_per_formula_unit": 0.86, "magnetisation_T": 0.058, "site_moments_μB": {"La1": 0.07, "Ru": 0.07}, "spin_polarisation_at_fermi_level_percent": -6, "list_of_orders": [{"order": "parallel spins", "energy_meV_per_magnetic_atom": -5.9}, {"order": "no moments", "energy_meV_per_magnetic_atom": 0}]}, "ground_state": {"method": "r²SCAN+rVV10", "program": "dft", "energy_above_hull_meV_per_atom": 94}, "notes_on_the_results": {"notes": ["By their coarse meshes of k-points, the list's energies can be several meV off.", "The polarisation is averaged over about 0.1 eV, and is negative since it favours the minority spin.", "The magnetic order is undecided, since the lowest states are too close to rank with confidence. One of them has no moments, and the values are for another. The pairs that N bridges at over 140° are La–N–La at 5.36 Å (180°). DFT often gives a metal weak moments that the real one lacks, so this one's may not be real.", "This is the lowest state found from seven collinear starts. The list's distances and energies, per magnetic atom, are from rougher runs with fewer k-points, on the structure relaxed from parallel spins. With the two compared states relaxed and with the full k-points, the best other state lies 4.0 meV per magnetic atom higher. Most of the moment lies outside the spheres of the atoms that count as magnetic, so these energies aren't couplings between those atoms' spins. The atoms that count as magnetic here are half of the La and all of the Ru."]}}